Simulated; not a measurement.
{"formula": "Ca2MgMoO6", "space_group": "P2_1/c", "property": "relaxed structure and formation energy", "method": {"name": "r²SCAN", "program": "dft", "known_error": "On oxides and halides in our tests, it missed measured formation enthalpies by 0.07 eV per atom and volumes by 1% on average. Its competing phases and elements may have used any of our builds. Put on one zero, their energies agreed within 0.13 meV per atom in nine of ten, but about one magnetic run in fifty ended in another state."}, "notes": ["A learned potential took the relaxation's first steps, and DFT finished it. No distortion of lower symmetry was looked for, except any that an order of spins or orbitals brings, so the crystal may be unstable against one.", "The hull is built from a list of measured and predicted phases of these elements, in the same method. Most of those were relaxed by a learned potential and then loosely by DFT, which in a few left the potential's cell as it was.", "In our tests the cohesive energies of 22 transition metals missed by 0.4 eV per atom on average, and a compound carries its elements' errors in proportion.", "A label such as O1 counts that element's sites, in the structure's order.", "The formation energy is relative to fcc Ca, hcp Mg, bcc Mo and O₂ molecules.", "Our list of phases has no other structure of this formula, so none was compared.", "The gap in r²SCAN is typically 20 to 30% too narrow, by our tests."], "structure": {"cell": {"a": 5.39, "b": 5.551, "c": 9.378, "beta": 124.97}, "sites": [["Ca", "4e", 0.236, 0.0523, 0.7479], ["Mg", "2a", 0, 0, 0], ["Mo", "2d", 0.5, 0, 0.5], ["O", "4e", 0.1698, 0.195, 0.4563], ["O", "4e", 0.2592, 0.716, 0.4511], ["O", "4e", 0.348, 0.0272, 0.2595]], "relaxed_in": "r²SCAN", "before_relaxation": {"source": "a calculated one from the Alexandria database", "space_group": "P2_1/c", "cell": {"a": 5.456, "b": 5.629, "c": 9.497, "beta": 124.9}, "sites": [["Ca", "4e", 0.2346, 0.0529, 0.7473], ["Mg", "2a", 0, 0, 0], ["Mo", "2d", 0.5, 0, 0.5], ["O", "4e", 0.1673, 0.1949, 0.455], ["O", "4e", 0.257, 0.7154, 0.4486], ["O", "4e", 0.3512, 0.0298, 0.2591]]}}, "values": {"formation_energy_eV_per_atom": -2.891, "energy_above_hull_meV_per_atom": 0, "cohesive_energy_eV_per_atom": 5.75, "band_gap_eV": 2.94, "gap_is_direct": false, "least_direct_gap_eV": 3.04, "density_g_per_cm3": 4.28, "volume_Å3_per_atom": 11.49, "magnetic_order": "none", "dimensions_of_bonding": 3, "is_polar": false, "nearest_neighbours_Å": {"Mo–O": 1.91, "Mg–O": 2.06, "Ca–O": 2.32}, "neighbours": {"Ca": "8 O at 2.32 to 2.72 Å [1 more O at 3.14 Å]", "Mg": "6 O (2 at 2.06, 2 at 2.07 and 2 at 2.08 Å) [MgO₆ octahedron]", "Mo": "6 O (2 at 1.91 and 4 at 1.92 Å) [MoO₆ octahedron]", "O1": "1 Mo at 1.92 Å, 1 Mg at 2.07 Å and 3 Ca (1 at 2.35, 1 at 2.59 and 1 at 2.67 Å)", "O2": "1 Mo at 1.92 Å, 1 Mg at 2.08 Å and 3 Ca (1 at 2.36, 1 at 2.56 and 1 at 2.72 Å)", "O3": "1 Mo at 1.91 Å, 1 Mg at 2.06 Å and 2 Ca at 2.32 and 2.40 Å"}, "shortest_distances_of_other_pairs_Å": {"Ca–Mg": 3.13, "Ca–Mo": 3.15, "Ca–Ca": 3.78, "Mg–Mo": 3.84}, "lowest_mixture_of_other_formulas": [{"formula": "Ca3MoO6", "space_group": "R-3", "share_of_atoms": 0.5, "formation_energy_eV_per_atom": -2.941, "structure_is_from": "Alexandria"}, {"formula": "CaMoO4", "space_group": "I4_1/a", "share_of_atoms": 0.3, "formation_energy_eV_per_atom": -2.755, "structure_is_from": "the Materials Project"}, {"formula": "MgO", "space_group": "Fm-3m", "share_of_atoms": 0.2, "formation_energy_eV_per_atom": -2.973, "structure_is_from": "the Materials Project"}], "energy_above_that_mixture_meV_per_atom": 0}, "notes_on_the_results": {"notes": ["Through its 8 O, Ca shares faces with 1 Mg and 1 Mo, edges with 4 Ca, 2 Mg and 2 Mo, and corners with 6 Ca, 1 Mg and 1 Mo. Through its 6 O, Mg shares faces with 2 Ca, edges with 4 Ca, and corners with 2 Ca and 6 Mo. Through its 6 O, Mo shares faces with 2 Ca, edges with 4 Ca, and corners with 2 Ca and 6 Mg.", "The relaxed crystal is itself among the listed phases, one from Alexandria.", "No moments survive from a start with parallel spins.", "The band gap is indirect, from a point near k = (0.38, 0, −0.57) to Γ. The least direct gap lies at Γ. Here k is in the reciprocal axes of the conventional cell."]}, "run_times": {"relaxation_and_ground_state": ["The learned potential PET-MAD, first guess at the structure, which DFT may not use (20 atoms): 10 s on 4 vCPUs (AMD EPYC).", "r²SCAN single point (20 atoms, 36 k-points, spin-polarised): 18 s on 4 vCPUs (AMD EPYC).", "r²SCAN single point (20 atoms, 180 k-points): 6 s on 16 vCPUs (AMD EPYC).", "r²SCAN relaxation (20 atoms, 36 k-points, 5 steps): 8 s on 16 vCPUs (AMD EPYC).", "r²SCAN single point with band energies (20 atoms, 36 k-points, bands at 97 k-points): 10 s on 16 vCPUs (AMD EPYC).", "r²SCAN single point with band energies (20 atoms, 36 k-points, bands at 35 k-points): 15 s on 4 vCPUs (AMD EPYC).", "Together these used 9.3 vCPU-minutes."]}}